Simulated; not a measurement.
{"formula": "TiCoSb", "space_group": "F-43m", "property": "sound speeds, the Debye temperature, and rough estimates of the thermal conductivity", "method": {"name": "Christoffel's equation for sound, starting from the crystal as relaxed in optB88-vdW", "program": "VASP 6.6.1", "run_in": "optB88-vdW", "by_quantity": ["Debye temperature, longitudinal speed of sound, transverse speed of sound: optB88-vdW, from the elastic constants"], "in_general": "The elastic constants, from strained cells in the ground state's own method, give the speeds and the Debye temperature. Cahill's model gives the conductivity of a glass, and Slack's formula a rough one for the crystal, with no scattering calculated and the anharmonicity guessed from Poisson's ratio. In our test on 51 measured crystals, with r²SCAN's elastic constants, Slack's was typically off by a factor of 2.6, either way. The ground state's own program gives the stresses. Our own scripts fit the elastic constants to them, and apply the published formulas."}, "values": {"longitudinal_sound_speed_of_a_polycrystal_in_km/s": 5.67, "shear_sound_speed_of_a_polycrystal_in_km/s": 3.14, "Debye_mean_of_the_sound_speeds_in_km/s": 3.49, "highest_sound_speed_in_any_direction_in_km/s": 5.88, "lowest_sound_speed_in_any_direction_in_km/s": 2.96, "acoustic_impedance_of_a_polycrystal_in_MRayl": 42.2, "Debye_temperature_from_the_elastic_constants_in_K": 404, "least_lattice_thermal_conductivity_at_300_K_by_Cahill's_model_in_W/(m_K)": 0.89, "lattice_thermal_conductivity_at_300_K_by_Slack's_formula_in_W/(m_K)": 23.7}, "structure": {"cell": {"a": 5.887}, "sites": [["Ti", "4a", 0, 0, 0], ["Co", "4c", 0.25, 0.25, 0.25], ["Sb", "4b", 0.5, 0.5, 0.5]], "relaxed_in": "optB88-vdW", "starting_structure": "a calculated one from the Materials Project"}, "notes_on_the_results": {"notes": ["Sound, from the elastic constants by VASP's optB88-vdW: in a polycrystal 5.67 km/s lengthwise and 3.14 in shear, from a bulk modulus of 142 GPa, a shear modulus of 73.2 GPa and a density of 7.44 g/cm³. Its acoustic impedance is 42.2 MRayl.", "The three waves' speeds in km/s are 5.88, 2.96 and 2.96 along a. Over all directions they range from 2.96 to 5.88.", "Debye temperature: 404 K, from a mean speed of 3.49 km/s, which is over the single crystal's directions and weights the slowest waves most.", "Cahill's model gives 0.89 W/(m K) at 300 K for the conductivity that its lattice would have as a glass, which is roughly the least that it could have.", "Slack's formula gives 24 W/(m K) at 300 K, for 3 atoms in the primitive cell and a Grüneisen parameter of 1.66, which is only guessed from Poisson's ratio, 0.28. No scattering of phonons was calculated."]}, "run_times": {"this_calculation": ["The learned potential PET-OMat, finite-difference Hessian to precondition DFT's relaxation, 2 runs (3 atoms): 8 s each on 4 vCPUs (AMD EPYC).", "VASP, optB88-vdW relaxation in a fixed cell for the elastic constants, 2 runs (3 atoms, 7×7×7 k-mesh): 50 s (2 steps) and 79 s (3 steps) on 16 vCPUs (Intel Xeon).", "Together these used 35 vCPU-minutes."]}}